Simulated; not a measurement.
{"formula": "Mg8Rh2Au", "space_group": "C2/m", "property": "orbital make-up of the electronic states", "method": {"name": "r²SCAN, with Löwdin's projections of the states", "program": "our DFT code", "known_error": "In our tests on 61 crystals, our DFT code and VASP agreed within 0.05 eV on a centre and 1 point on a share nine times in ten, but another choice of orbitals often changes a share by 10 to 60% of itself, and typically moves a centre by 0.1 eV, or by 0.3 for an early metal's d and 0.7 for a metal's p."}, "notes": ["Our DFT code projects the states on free atoms' orbitals, made orthogonal by Löwdin's method, and our own script averages over energy, so counts and shares are approximate.", "A shell's centre is the mean energy of the middle 80% of its filled states, over all its element's atoms, and its marks are the means around their 10% and 90% points. Its count includes its share of the bonds, so a formally empty shell has one too.", "Energies are from the Fermi level, and states are counted down to −12 eV. A shell may have gaps between its marks, so its centre is a mean and needn't be a level. Weight in a distant band can pull a mark far out, and the centre too.", "Densities of states are of both spins, and are converged to about 5%, except beside narrow peaks and in dips. Those at the Fermi level are averaged over about 0.1 eV, so beside a steep edge they take in its tail.", "These states are calculated without spin–orbit coupling, which would split Au 5d."], "caution": "Some of these results are doubtful; see the notes after them.", "values": {"filled_shells": {"Rh 4d": {"electrons_per_atom": 9.0, "centre_eV": -2.11, "lower_mark_eV": -3.2, "upper_mark_eV": -1.1}, "Au 5d": {"electrons_per_atom": 9.8, "centre_eV": -5.06, "lower_mark_eV": -5.4, "upper_mark_eV": -4.2}}, "states_at_the_fermi_level_per_eV_per_atom": 0.33, "mean_states_per_eV_per_atom_in_ranges_from_the_fermi_level": {"−1.5 to 0 eV": 0.47, "−0.3 to 0 eV": 0.36, "0 to 0.3 eV": 0.3, "0 to 1.5 eV": 0.3}, "shares_at_the_fermi_level_percent": {"Rh 4d": 17, "Au 5d": 1, "the rest": 82}, "states_at_the_fermi_level_per_eV_per_atom_of_its_element": {"Rh 4d": 0.31, "Au 5d": 0.046}}, "structure": {"cell": {"a": 14.421, "b": 4.438, "c": 6.723, "beta": 112.88}, "sites": [["Mg", "4i", 0.1193, 0, 0.4507], ["Mg", "4i", 0.1751, 0, 0.9194], ["Mg", "4i", 0.3357, 0, 0.7726], ["Mg", "4i", 0.4653, 0, 0.2636], ["Rh", "4i", 0.2951, 0, 0.3449], ["Au", "2a", 0, 0, 0]], "relaxed_in": "r²SCAN", "starting_structure": "a calculated one from the Alexandria database"}, "ground_state": {"method": "r²SCAN", "program": "our DFT code", "energy_above_hull_meV_per_atom": 26, "magnetic_order": "none"}, "notes_on_the_results": {"notes": ["Within 1.5 eV of the Fermi level the density of states, per eV and atom and averaged over about 0.1 eV, is highest (0.84) at the lower end of that range. Within 1.5 eV of the Fermi level it is lowest (0.25) at +1.25 eV.", "The rest of the states lies in shells that aren't named, such as most elements' outer s, or in no orbital, as between the atoms. At the Fermi level it is so large that the named shells are a poor description. Most metals' empty p shells aren't projected on, so their neighbours' counts and shares take in part of that weight."]}, "run_times": {"this_property": ["Our DFT code, r²SCAN single point with density of states (11 atoms, 486 k-points, 2,816-point k-mesh for the density of states): 48 s on 16 vCPUs (AMD EPYC)."]}}